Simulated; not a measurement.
{"formula": "CrCo2Zn2", "space_group": "I4/mmm", "property": "optical response and colour of a metal", "method": {"name": "r²SCAN", "program": "dft", "known_error": "In our tests on 21 metals, its reflectance near 633 nm missed the measured one by 4 percentage points in the median, but by 19 to 28 in copper, TiN and AuAl₂, and in an earlier test by 38 in VN."}, "notes": ["The spectrum is that of independent particles, without local fields or spin–orbit coupling. The free electrons' damping isn't calculated, but taken as 0.1 eV. The transitions between bands are smeared by 0.1 eV, and their lifetimes, which would smooth peaks and dips, are left out.", "A reflectance is a flat surface's at normal incidence, and the colour is that of its mirror reflection in daylight. They and ε are means over polarisations. The film is free-standing and has that mean ε, and the sunlight is AM1.5G. The sphere is far smaller than the wavelength, and a value for a range is a mean over photon energy.", "These are the figures of the magnetic order that is given, and can change much with that order. The plasma energy and colour can be far off if the moments are false.", "The lowest plasmon is taken as the first energy at which ε₁ rises through zero with an ε₂ under 2, or under 5 if that zero is sharp. The strongest peak of energy loss can lie far higher. Over 8 eV ε₁ often grazes zero, so the plasmon can be many eV wide, and another zero could have counted. Its energy hasn't been tested against measurement.", "The remaining notes are on the crystal's structure and ground state.", "r²SCAN puts the magnetic metals Cr, Fe and Co too low in energy beside many of their compounds, so one that has been made can seem unstable, most of all where that element is among its competing phases.", "r²SCAN can give a metal moments that are too large, or that the real one lacks, and can choose the wrong order."], "values": {"unscreened_plasma_energy_of_free_electrons_eV": 3.67, "least_unscreened_plasma_energy_over_polarisations_eV": 1.51, "polarisation_of_plasmon_and_onset": "across c", "lowest_plasmon_eV": 14.54, "interband_onset_eV": null, "reflectance_percent": {"450 nm": 60, "550 nm": 57, "633 nm": 57, "650 nm": 56}, "permittivity_at_633_nm": {"ε1": 13, "ε2": 32}, "interband_ε2": {"0.5 eV": 38, "0.75 eV": 31, "1 eV": 29, "1.25 eV": 27, "1.5 eV": 22, "2 eV": 32, "3 eV": 24, "5 eV": 8.4}, "colour_CIELAB": {"L*": 80, "a*": 1, "b*": -2, "C*": 3}, "sunlight_absorbed_by_an_opaque_piece_percent": 43, "daylight_through_a_10_nm_film_percent": 13, "width_of_hyperbolic_range_eV": 0.07, "absorption_of_a_small_sphere_in_water_um2_per_um3": {"400 to 700 nm": 8.5, "700 to 1350 nm": 4.0}, "mean_interband_ε2_from_800_to_2500_nm": 29}, "structure": {"cell": {"a": 2.872, "c": 14.521}, "sites": [["Cr", "2a", 0, 0, 0], ["Co", "4e", 0, 0, 0.4075], ["Zn", "4e", 0, 0, 0.1916]], "relaxed_in": "r²SCAN", "starting_structure": "a calculated one from the Alexandria database"}, "ground_state": {"method": "r²SCAN", "program": "dft", "energy_above_hull_meV_per_atom": 133, "magnetic_order": "antiferromagnetic"}, "notes_on_the_results": {"notes": ["The free electrons' plasma energy is 3.67 eV (4.4 across c and 1.5 along c). The plasmon is given for light polarised across c, where the crystal conducts best. That polarisation's ε₁ first rises through zero at 0.92 eV, but with an ε₂ of 20 that is too damped to count as a plasmon. The lowest zero that is sharp, or has little loss, is the plasmon at 14.54 eV.", "Up to 8 eV, the mean ε₂ of the transitions between bands has a local peak of 32 at 2.0 eV. For light polarised across c, the ε₂ of the transitions between bands is already over 1 at 0.3 eV, the lowest energy that is looked at, so no onset is given. A clear window, in which it stays under 1 just above the plasmon, is looked for only where the plasmon lies under 5 eV.", "The absorption of a small sphere of it in water has no strong, clear peak between 0.5 and 5 eV, but rises to 62 μm² per μm³ by 5 eV. The sphere's plasmon needs ε₁ near −3.5 and a small ε₂.", "From 0.3 eV, the lowest energy that is looked at, to 0.37 eV the crystal is hyperbolic: ε₁ is negative for one polarisation and positive for another, and in both larger in size than ε₂. The loss matters least at 0.30 eV, where ε is −154 + 102i across c and 61 + 51i along c. Its upper end is set by the positive ε₁, and just beyond it ε is 57 + 57i along c."]}, "run_times": {"this_property": ["r²SCAN single point with independent-particle optics (10 atoms, 864 k-points, 432-point k-mesh for the optics, 143 bands, k·p interpolation between the k-points, spin-polarised): 67 s on 16 vCPUs (AMD EPYC)."]}}